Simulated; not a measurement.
{"formula": "K2SeO4", "space_group": "Pnma", "property": "dielectric response", "method": {"name": "r²SCAN perturbation theory, at 0 K", "program": "dft", "known_error": "In our tests against measurements, in r²SCAN, electronic permittivities of main-group and closed-shell compounds were typically 4% too high (65 crystals), and static ones under 20 were 4% off (85, mostly measured at room temperature)."}, "notes": ["The indices and the reflectance, at normal incidence, hold well below the gap and above the vibrations, and the polarisability is by Clausius and Mossotti's relation. A single permittivity is a mean over directions, and the single index and the reflectance follow from the mean electronic permittivity. The principal indices are listed lowest first, and the birefringence is their spread.", "Tensors have x along a and y in the plane of a and b, and a Born tensor is that of the atom at its site's listed position, with a row for each direction of the field. An element's sites are numbered in the structure's order.", "The listed frequencies are harmonic, at Γ and transverse, with each degenerate set given once, and a negative one is imaginary. Stability away from Γ wasn't calculated.", "The remaining notes are on the crystal's structure and ground state.", "The gap in r²SCAN is typically 20 to 30% too narrow, by our tests."], "caution": "Some of these results are doubtful; see the notes after them.", "values": {"static_permittivity": 7.6, "electronic_permittivity": 2.41, "ionic_permittivity": 5.19, "refractive_index": 1.55, "principal_refractive_indices": [1.545, 1.551, 1.56], "birefringence": 0.016, "reflectance_below_the_gap": 0.047, "electronic_polarisability_Å3_per_formula_unit": 9.03, "static_permittivity_tensor": [[5.38, 0, 0], [0, 9.71, 0], [0, 0, 7.72]], "electronic_permittivity_tensor": [[2.43, 0, 0], [0, 2.41, 0], [0, 0, 2.39]], "born_charges_e": [{"site": "K1", "mean": 1.24, "tensor": [[1.17, 0, 0.01], [0, 1.25, 0], [-0.03, 0, 1.31]]}, {"site": "K2", "mean": 1.19, "tensor": [[1.32, 0, -0.02], [0, 1.15, 0], [0.02, 0, 1.1]]}, {"site": "Se", "mean": 3.01, "tensor": [[3.08, 0, -0.07], [0, 3.04, 0], [-0.01, 0, 2.91]]}, {"site": "O1", "mean": -1.37, "tensor": [[-1.22, 0, -0.31], [0, -1.08, 0], [-0.31, 0, -1.82]]}, {"site": "O2", "mean": -1.33, "tensor": [[-2.0, 0, 0.07], [0, -0.99, 0], [0.05, 0, -1.0]]}, {"site": "O3", "mean": -1.37, "tensor": [[-1.17, -0.22, 0.17], [-0.25, -1.68, 0.37], [0.12, 0.36, -1.25]]}], "infrared_active_frequencies_cm-1": [43, 55, 81, 84, 92, 98, 104, 105, 109, 133, 141, 141, 141, 156, 158, 171, 323, 326, 335, 393, 396, 406, 415, 417, 841, 842, 861, 865, 884, 897, 901], "permittivity_that_each_adds": [0.96, 0.19, 0.08, 0.01, 0.88, 0.05, 0.08, 0.86, 0.01, 0.0, 0.29, 0.07, 0.34, 0.18, 0.61, 0.0, 0.0, 0.0, 0.0, 0.1, 0.11, 0.13, 0.0, 0.0, 0.01, 0.01, 0.07, 0.08, 0.07, 0.0, 0.0], "other_optical_frequencies_cm-1": [-21, 33, 36, 48, 61, 64, 71, 74, 77, 85, 89, 90, 93, 97, 99, 103, 105, 110, 113, 120, 122, 130, 142, 143, 146, 147, 157, 159, 175, 322, 323, 331, 332, 335, 396, 401, 407, 407, 410, 423, 435, 841, 843, 854, 864, 864, 866, 867, 892, 904], "highest_polar_longitudinal_frequency_cm-1": 928}, "measured": ["Measured: refractive index 1.535 (at 589 nm, least principal value).", "Measured: refractive index 1.5446 (at 589 nm, greatest principal value).", "Measured: refractive index 1.5352 (at 589 nm, least principal value)."], "structure": {"cell": {"a": 7.628, "b": 5.954, "c": 10.422}, "sites": [["K", "4c", 0.0043, 0.25, 0.2055], ["K", "4c", 0.3353, 0.25, 0.9183], ["Se", "4c", 0.2774, 0.25, 0.5795], ["O", "4c", 0.192, 0.25, 0.4336], ["O", "4c", 0.4922, 0.25, 0.5738], ["O", "8d", 0.2068, 0.024, 0.655]], "relaxed_in": "r²SCAN", "starting_structure": "a measured one from the Crystallography Open Database"}, "ground_state": {"method": "r²SCAN", "program": "dft", "energy_above_hull_meV_per_atom": 0, "magnetic_order": "none"}, "notes_on_the_results": {"notes": ["Of the 5.19 that the ions add to the mean permittivity, 0.96 comes from the vibration at 43 cm⁻¹ (kinetic energy 92% O), 0.88 from that at 92 cm⁻¹ (76% K, 12% Se and 12% O) and 0.86 from that at 105 cm⁻¹ (75% K, 14% O and 10% Se).", "The lowest optical vibration's kinetic energy is 62% O, 23% K and 16% Se, and the highest one's 78% O and 22% Se.", "The lowest frequency is too near zero to tell whether the crystal would distort, since for such a vibration a real one under 28 cm⁻¹ can't be told from an imaginary one.", "By site, the lowest vibration's kinetic energy is 41% O2, 20% O3, 16% Se, 13% K1 and 10% K2.", "The structure's symmetry forbids piezoelectricity."]}, "run_times": {"this_property": ["r²SCAN DFPT Γ-point phonons, permittivity and Born charges with their ground state (28 atoms, 24 k-points, further k-points of its own for the field's response): 93 s on 16 vCPUs (AMD EPYC)."]}}